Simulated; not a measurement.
{"formula": "ZnVP2O7", "space_group": "P-1", "property": "effective masses", "method": {"name": "r²SCAN+U without spin–orbit coupling or phonons, as the bare bands' conductivity masses, averaged over each edge's carriers at 300 K", "program": "The DFT code and BoltzTraP2 26.3.1"}, "notes": ["A carrier's mass is the harmonic mean over directions.", "The distance to the next band is the least at one k-point, among the states within 0.1 eV of the edge.", "A density-of-states mass is that of one band with both spins which would hold as many carriers.", "The moments are held in their order, which a real crystal may have lost at 300 K. Another order, even of nearly the same energy, can halve or double a heavy mass.", "Values are capped at 50 mₑ. A heavier mass is only rough, and the interpolation's noise can make it far too light.", "These masses can depend strongly on the U, and with the same U two codes differed by a quarter in one of our tests. Real carriers in such a crystal may hop as small polarons, which are left out.", "Coordinates of k are in the reciprocal axes of the conventional cell.", "The remaining notes are on the crystal's structure and ground state.", "In our tests on oxides, the gap in r²SCAN with a U missed measured ones by 0.5 eV on average, and was about as often too wide as too narrow.", "r²SCAN+U can choose the wrong magnetic order, or give one to a crystal that really has none."], "caution": "Some of these results are doubtful; see the notes after them.", "values": {"electron_mass_mₑ": 0.52, "electron_masses_by_direction_mₑ": {"at 8° from [01−1]": 0.47, "at 10° from a": 0.53, "at 16° from [011]": 0.59}, "electron_density_of_states_mass_mₑ": 0.33, "effective_density_of_conduction_states_at_300_K_per_cm3": 4.8e+18, "conduction_bottom_at": "Γ", "distance_to_the_next_conduction_band_of_its_spin_eV": 1.53, "distance_to_the_conduction_bottom_of_the_other_spin_eV": 0.1, "hole_mass_mₑ": 29, "hole_masses_by_direction_mₑ": {"at 19° from [110]": 21, "at 26° from the normal to the bc plane": 26, "at 13° from c": "over 50"}, "hole_density_of_states_mass_mₑ": 14, "effective_density_of_valence_states_at_300_K_per_cm3": 1.3e+21, "valence_top_at": "zone-boundary point k = (0, 0, 0.5)", "distance_to_the_next_valence_band_of_its_spin_eV": 0.0, "distance_to_the_valence_top_of_the_other_spin_eV": "over 3"}, "structure": {"cell": {"a": 6.417, "b": 6.512, "c": 6.605, "alpha": 80.8, "beta": 64.6, "gamma": 80.1}, "sites": [["Zn", "2i", 0.1953, 0.161, 0.3675], ["V", "2i", 0.3906, 0.331, 0.7297], ["P", "2i", 0.1404, 0.6183, 0.1922], ["P", "2i", 0.2743, 0.8415, 0.7401], ["O", "2i", 0.108, 0.3642, 0.6255], ["O", "2i", 0.1017, 0.758, 0.9832], ["O", "2i", 0.1077, 0.9416, 0.6325], ["O", "2i", 0.2269, 0.3934, 0.1209], ["O", "2i", 0.3039, 0.7219, 0.2366], ["O", "2i", 0.4285, 0.9899, 0.7511], ["O", "2i", 0.4289, 0.6513, 0.6285]], "relaxed_in": "r²SCAN+U (U = 1 eV on V)", "starting_structure": "a calculated one from the Materials Project"}, "ground_state": {"method": "r²SCAN+U", "program": "dft", "energy_above_hull_meV_per_atom": 48, "magnetic_order": "ferromagnetic", "kind_of_order_is_decided_in_this_method": false}, "notes_on_the_results": {"notes": ["Holes, whose edge lies at the zone-boundary point k = (0, 0, 0.5): 20.7 mₑ at 19° from [110], 26.0 at 26° from the normal to the bc plane and 66 at 13° from c, with a harmonic mean of 29.4. Their density-of-states mass, that of one band with both spins which would hold as many carriers as all their valleys do, is 13.9 mₑ. At the edge's own wavevector, the next band of its spin lies 0.04 eV lower. Among the states within 0.1 eV of the edge, that vertical distance falls to zero. The other spin's edge lies about 3.15 eV lower.", "The remaining notes are on the crystal's structure and ground state.", "Another structure of this formula, one from the Materials Project in space group P2_1/c, lies 34 meV per atom below the crystal.", "The magnetic order is undecided, since the lowest states are too close to rank with confidence.", "The gap depends on the order: in r²SCAN+U and on the same k-points, another state, with opposed spins and no net moment, has a gap that is 0.06 eV wider."], "on_the_method": {"known_error": "We have no test on magnets or on bands as narrow as its holes', whose masses depend strongly on the functional and the U, and whose real carriers often hop as small polarons."}}, "run_times": {"this_property": ["r²SCAN+U single point with band energies, 5 runs (22 atoms, 192 k-points, spin-polarised): from 43 s (bands at 122 k-points) to 84 s (bands at 320 k-points) on 16 vCPUs (AMD EPYC), summing to 4.6 min.", "BoltzTraP2, band interpolation and Boltzmann transport (22 atoms, 8 bands, 588 irreducible k-points): 18 s on 4 vCPUs (AMD EPYC).", "Together these used 74 vCPU-minutes."]}}